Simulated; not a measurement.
{"formula": "Ba3Ir4Ga4", "space_group": "I-43m", "property": "plasma frequency and Fermi velocity", "method": {"name": "r²SCAN", "program": "The DFT code and BoltzTraP2 26.3.1", "known_error": "In our tests on 28 metals, its plasma frequencies missed the measured ones by 13% in the median and were mostly too high, most of all in the magnets Fe and FeSn, at 1.7 and 2.6 times the measured."}, "notes": ["BoltzTraP2 interpolated the bands from 560 irreducible k-points. The sums over the Fermi surface are at 300 K, without spin–orbit coupling. The plasma frequency is Drude's, unscreened. All electrons are taken to have one mean free path λ, which isn't calculated. Correlations that make electrons heavier are left out."], "caution": "The crystal's structure or ground state is in some doubt; see the notes after the results.", "values": {"plasma_frequency_eV": 2.92, "rms_fermi_velocity_1e5_m_per_s": 2.91, "resistivity_times_mean_free_path_1e-16_ohm_m2": 19.0}, "structure": {"cell": {"a": 7.893}, "sites": [["Ba", "6b", 0, 0.5, 0.5], ["Ir", "8c", 0.1268, 0.1268, 0.1268], ["Ga", "8c", 0.3086, 0.3086, 0.3086]], "relaxed_in": "r²SCAN", "starting_structure": "a calculated one, made by putting other elements into a structure from the Materials Project or the Crystallography Open Database and relaxing it with the learned potential PET-OMat"}, "ground_state": {"method": "r²SCAN", "program": "dft", "energy_above_hull_meV_per_atom": 54, "magnetic_order": "none"}, "notes_on_the_results": {"notes": ["On their own k-mesh, these sums have 0.86 states per eV and atom at the Fermi level.", "The remaining notes are on the crystal's structure and ground state.", "Spin–orbit coupling takes the ground state's density of states at the Fermi level from 0.82 to 0.60 per eV per atom. So large a change may come from a sharp peak, and is then unreliable."]}, "run_times": {"this_property": ["r²SCAN single point with band energies, 2 runs (11 atoms, 6×6×6 k-mesh): 22 s (bands at 20 k-points) and 31 s (bands at 47 k-points) on 4 vCPUs (AMD EPYC).", "r²SCAN single point with band energies, 7 runs (11 atoms, 6×6×6 k-mesh): from 16 s (bands at 104 k-points) to 50 s (bands at 320 k-points) on 16 vCPUs (AMD EPYC), summing to 3.9 min.", "BoltzTraP2, band interpolation and Boltzmann transport, 5 runs (11 atoms, 5 bands): from 3 s (20 irreducible k-points) to 10 s (560 irreducible k-points) on 4 vCPUs (AMD EPYC), summing to 24 s.", "Together these used 67 vCPU-minutes."]}}